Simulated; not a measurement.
{"fragment": "CHCCHCCCHCHO", "formula": "C7H4O", "face": "Ru(10-11)", "about": "Part of a network of reactions for the thermal atomic layer deposition of Ru on itself. The slab was cut from the crystal at rev-vdW-DF2's lattice (a = 2.711, c = 4.276 Å), and is 6.5 Å thick, with its lowest 50% of atoms held. In rev-vdW-DF2 its surface energy is 10% above that of the lowest face that was tried, (0001). In rev-vdW-DF2's tests of this slab with Cl, CO and an adatom, a finer k-mesh than the energies' moved an energy of adsorption by up to 0.02 eV (1.0%), a wider cell (where the site was the same) by 0.008 eV (0.4%), and more held layers by 0.09 eV (4.8%), where the percentages are of those energies' mean size.", "method": "Plane-wave PAW DFT. rev-vdW-DF2 made the structures and vibrations, from starts that learned potentials proposed, and r²SCAN+rVV10, optB88-vdW and RPBE are single points on those structures. optB88-vdW is close kin to rev-vdW-DF2, so their agreement shows little, and RPBE has no dispersion, so it binds large fragments too weakly. A star marks what is adsorbed. Each fragment is alone in its cell on a clean face, where a film that grows is crowded and rough. Energies are electronic, with no zero-point energy unless they say so. The slab is Ru56, with its lowest 28 atoms held, in a cell of 0.93 nm² by 22.5 Å, with a dipole correction. Its k-mesh is 2×2 shifted for structures and 3×3 for energies, which are extrapolated from a Gaussian smearing of 0.2 eV. Each energy had a search for lower electronic states. rev-vdW-DF2's also tested for a magnet, and the other methods have spin only where it found one. Free molecules and solids were relaxed in rev-vdW-DF2 too, in cells and meshes of their own, and each method has one cutoff for them and the slab. Atoms count as bonded within 1.22 times the sum of their covalent radii plus 0.1 Å, and hollows of different stacking aren't told apart. Wavenumbers are with the slab held still, so by the reduced mass the stretch of a bond to one of its atoms is too low, by up to about half where that atom is much the lighter.", "search": "The learned potential PET-MAD relaxed 112 starts, which were made by docking it at random sites. It then tried 96 changes to the lowest. Another learned potential relaxed 144 more starts. DFT relaxed 5 of the proposed structures.", "known_errors": ["Against 9 binding energies of H, O and small molecules on Ru, Rh and Ir, derived from measurements, the mean absolute error was 0.33 eV (29% of the mean size) in rev-vdW-DF2, 0.49 (43%) in r²SCAN+rVV10, 0.33 (29%) in optB88-vdW and 0.29 (25%) in RPBE. In rev-vdW-DF2, all of them were too strong. RPBE's error is mostly that of NH₃ and two alkanes, which it binds too weakly or not at all. In rev-vdW-DF2, 7 differences between them of over 0.2 eV (0.61 on average) were 25% off, and 100% had the right sign. So rev-vdW-DF2 missed our pass mark (0.2 eV and 25%, with differences under 50% off and 85% right in sign). Trends between faces are barely tested. No measured case had a halogen, a precursor or a large ligand, or was on Mo or a compound.", "A random 75 early fragments were searched again, about three times as hard and from another seed. In rev-vdW-DF2 that found a state over 0.1 eV lower (3% of a mean formation energy) in 6 of them, by at most 0.8 eV. The larger ones among them had had about 50 to 65 starts on PET-MAD, where later ones have 112."], "first_starts_that_became_something_else_on_PET-MAD": {"CCCHCCCHCHO* + H*": 3, "CHCCHCCCCHO* + H*": 2, "cyclo[C(CCH)CCCHCH(O)]* + H*": 1, "CHCCCCCHCHO* + H*": 1, "others": 3}, "adsorption_energy_eV": {"reaction": "CHCCHCCCHCHO(g) → CHCCHCCCHCHO*", "rev-vdW-DF2": -7.68, "r²SCAN+rVV10": -8.5, "optB88-vdW": -7.22, "RPBE": -5.29, "range": "3.21 eV, 45% of their mean size (1.28 eV without RPBE)", "signs": "agree"}, "formation_energy_eV": {"reaction": "7 CH4(g) + H2O(g) → CHCCHCCCHCHO* + 13 H2(g)", "rev-vdW-DF2": 6.06, "r²SCAN+rVV10": 6.77, "optB88-vdW": 6.29, "RPBE": 8.96, "range": "2.90 eV, 41% of their mean size (0.71 eV without RPBE)", "signs": "agree"}, "desorption": {"about": "Whole, by detailed balance with an ideal gas, assuming that every collision sticks with no barrier, on 15 sites a nm². It may react sooner. The adsorbate's atoms vibrate harmonically on a rigid slab, with imaginary modes and those under 50 cm⁻¹ raised to that, which understates the entropy of what is loosely bound.", "°C": [200, 300, 400], "rev-vdW-DF2_zero_point_change_on_adsorbing_eV": 0.03, "free_energy_of_adsorption_at_10_Pa_eV": {"rev-vdW-DF2": [-5.99, -5.63, -5.28], "r²SCAN+rVV10": [-6.81, -6.45, -6.09], "optB88-vdW": [-5.53, -5.17, -4.82], "RPBE": [-3.6, -3.25, -2.89]}, "log10_rate_constant_per_s": {"rev-vdW-DF2": [-59.9, -45.7, -35.7], "r²SCAN+rVV10": [-68.6, -52.9, -41.8], "optB88-vdW": [-55.0, -41.6, -32.3], "RPBE": [-34.5, -24.7, -17.8], "range": [34.1, 28.2, 24.0], "range_without_RPBE": [13.6, 11.3, 9.5]}}, "in_rev-vdW-DF2": {"bonded": "C to 3 Ru (×3); C to 1 Ru (×3); C to 2 Ru; O to 1 Ru", "bonds_to_the_slab_Å": {"C1–Ru(s)": [2.08, 2.29, 2.44], "C3–Ru(s)": [2.03, 2.25, 2.49], "C4–Ru(s)": [2.27], "C6–Ru(s)": [2.03, 2.32], "C7–Ru(s)": [2.04, 2.44, 2.46], "C8–Ru(s)": [2.24], "C10–Ru(s)": [2.46], "O12–Ru(s)": [2.0]}, "own_bonds_Å": {"C1–C3": 1.39, "C3–C4": 1.43, "C4–C6": 1.42, "C6–C7": 1.4, "C7–C8": 1.43, "C8–C10": 1.43, "C10–O12": 1.32}, "bader_charge_e": -1.42, "bader_charges_e": {"C1": -0.32, "C3": -0.31, "C4": -0.01, "C6": -0.27, "C7": -0.24, "C8": -0.08, "C10": 0.59, "O12": -1.04}, "work_function_eV": {"clean": 5.2, "with_it": 4.43}, "d_band_centre_of_the_bonded_atoms_when_clean_eV": -1.38, "largest_move_of_a_slab_atom_Å": 0.14, "wavenumbers_cm-1": "100 120 194 221 229 242 298 329 376 406 421 440 483 486 544 614 696 701 771 801 834 885 917 993 1007 1130 1216 1228 1344 1366 1458 1508 2949 3016 3019 3025", "poses_and_their_eV_above_it_on_the_structures_mesh": [["C to 3 Ru (×3); C to 1 Ru (×3); C to 2 Ru; O to 1 Ru", 0.0], ["C to 3 Ru (×3); C to 1 Ru (×3); C to 2 Ru; O to 2 Ru", 0.3], ["C to 2 Ru (×3); C to 1 Ru; C to 3 Ru; O to 2 Ru", 0.34], ["C to 2 Ru (×4); C to 1 Ru; O to 2 Ru", 0.36], ["C to 2 Ru (×4); C to 1 Ru; O to 1 Ru", 0.43]], "structure_Å": "C1 0.00 0.00 1.49; H2 -0.38 -0.58 2.34; C3 0.18 1.38 1.48; C4 0.54 2.59 2.15; H5 1.13 2.60 3.07; C6 0.10 3.77 1.50; C7 0.16 5.17 1.53; C8 -0.66 6.22 2.03; H9 -1.61 5.99 2.52; C10 -0.21 7.58 2.05; H11 -0.93 8.34 2.41; O12 1.06 7.94 2.00; Ru(s) -0.78 -1.52 -0.25; Ru(s) -0.82 1.21 -0.27; Ru(s) 1.46 -0.18 0.03; Ru(s) 1.49 2.57 0.09; Ru(s) -0.82 3.90 -0.30; Ru(s) -0.82 6.68 -0.15; Ru(s) 1.51 5.31 0.01; Ru(s) 1.49 8.05 0.06"}, "run_times": ["a search for a fragment's poses with the learned potential PET-MAD (68 atoms): 609 s on 16 vCPUs (AMD EPYC).", "relaxations with a learned potential, and not DFT (68 atoms): 19 s on one shared H100.", "rev-vdW-DF2 relaxation of a slab, 6 runs (56 to 68 atoms): 27 to 162 s each on 16 vCPUs (AMD EPYC).", "rev-vdW-DF2 single point on a slab, with a search for lower electronic states, 3 runs (56 to 68 atoms): 19 to 218 s each on 16 vCPUs (AMD EPYC).", "r²SCAN+rVV10 single point on a slab, with a search for lower electronic states, 2 runs (56 to 68 atoms): 131 to 134 s each on 16 vCPUs (AMD EPYC).", "optB88-vdW single point on a slab, with a search for lower electronic states, 2 runs (56 to 68 atoms): 45 s each on 16 vCPUs (AMD EPYC).", "RPBE single point on a slab, with a search for lower electronic states, 2 runs (56 to 68 atoms): 45 to 65 s each on 16 vCPUs (AMD EPYC, Intel Xeon).", "rev-vdW-DF2 force constants of an adsorbate by finite differences in the DFT code, 2 runs (68 atoms): 831 to 1,857 s each on 16 vCPUs (Intel Xeon)."]}